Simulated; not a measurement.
{"formula": "ZrNiIrAl", "space_group": "F-43m", "property": "Mössbauer parameters", "of": {"nucleus": "193Ir"}, "method": {"name": "r²SCAN", "program": "dft", "known_error": "These runs use the DFT code's usual PAW data, as the ground state did."}, "notes": ["The hyperfine field rests on the calculated magnetic order, leaves out its orbital and dipolar parts, which can be as large, and isn't given as a value. It has hardly been tested at this nucleus, and may be several times off.", "Spin–orbit coupling is left out, which can move the gradients at and beside Ir. In our tests it moved some heavy elements' by next to nothing, and Bi's in Bi₂Se₃ by over half.", "The gradients are those of the magnetic state, whose order, uneven filling of the orbitals or slight distortion can give a site a gradient or an asymmetry that the structure's symmetry forbids.", "The remaining notes are on the crystal's structure and ground state.", "The ground state's two gaps alone don't show whether spin–orbit coupling has inverted the bands.", "r²SCAN can choose the wrong magnetic order, or give one to a crystal that really has none."], "caution": "The crystal's structure or ground state is in some doubt; see the notes after the results.", "structure": {"cell": {"a": 6.232}, "sites": [["Zr", "4a", 0, 0, 0], ["Ni", "4c", 0.25, 0.25, 0.25], ["Ir", "4d", 0.75, 0.75, 0.75], ["Al", "4b", 0.5, 0.5, 0.5]], "relaxed_in": "r²SCAN", "starting_structure": "a calculated one from the Alexandria database"}, "values": {"sites": {"Ir": {"isomer_shift_mm_per_s": 1.28, "quadrupole_splitting_mm_per_s": 0.16, "Vzz_1e21_V_per_m2": 1.02, "asymmetry": 0, "Vzz_axis": "along ⟨111⟩ (along its bonds to Al and Zr)", "contact_hyperfine_field_T": null}}}, "ground_state": {"method": "r²SCAN", "program": "dft", "energy_above_hull_meV_per_atom": 21, "magnetic_order": "antiferromagnetic"}, "notes_on_the_results": {"notes": ["The parameters are for atoms at rest. Velocities are for the γ ray of 73 keV. The splitting has the sign of eQVzz, for the ground level's tabulated quadrupole moment Q of +751 mb (Stone, IAEA, INDC(NDS)-0833, 2021).", "At Ir the calculation gives a contact hyperfine field of size 0.8 T.", "By Löwdin's projections in the DFT code, Ir's d orbitals hold 8.07 electrons, and dxy + dx²−y² − (dxz + dyz)/2 − dz² is 0.00, with z along the axis of Vzz. These counts move charge from anions to cations, so they compare only between sites with like neighbours, and to about 0.03 electron. A positive imbalance makes Vzz more positive, but uneven p orbitals, which aren't counted, often outweigh it.", "The isomer shift is against Ir metal, from the density at the nucleus by a straight line that is fitted to the measured shifts of 7 sites. So few sites make the known error itself unsure, and five of them are complex ions, which we calculated in salts of our own choice.", "The structure's symmetry would allow no gradient at Ir, but the magnetic order, or a distortion too slight to be shown, breaks that symmetry.", "The remaining notes are on the crystal's structure and ground state.", "Calculated moments can open a gap as narrow as this crystal's in one that is really a metal, as r²SCAN's do in TaSe₂, though a real gap may also be wider."]}, "run_times": {"this_property": ["r²SCAN single point with electric field gradients (8 atoms, 338 k-points, spin-polarised): 31 s on 4 vCPUs (Intel Xeon).", "r²SCAN single point (8 atoms, 338 k-points, spin-polarised): 40 s on 4 vCPUs (AMD EPYC).", "Together these used 4.7 vCPU-minutes."]}}